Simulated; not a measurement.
{"formula": "CuZn2AlSe4", "space_group": "I-42m", "property": "point defect", "of": {"defect": "Si on Al's site"}, "method": {"name": "r²SCAN supercell at one k-point, searched from several starting structures in PBEsol, corrected for its size, and set against HSE06's band edges", "program": "VASP 6.6.1, with our DFT code for the band edges and the permittivity, and pydefect 0.10.1 for the correction", "known_error": "Twenty donors' levels were 0.15 eV from measured ones on average, but the seven deeper than 0.1 eV were 0.4 off and the worst 1.4; formation energies were 0.5 eV off for Schottky and Frenkel pairs, nearly all in halides, and a like calculation of neutral oxygen vacancies was 0.8 eV off."}, "notes": ["Charges from +1 to −1 were calculated, in a supercell of 48 atoms whose images lie 10.5 Å apart. There, at one mean-value k-point, away from Γ, VASP relaxed nine defect structures with PBEsol, and then, with r²SCAN, the best at each charge that the defect held. A relaxation stops, often at its first step in the second functional, once it is predicted to gain under 4 meV more in the first or 8 meV in the second, and that gain is counted. One that runs out of steps may have up to 50 meV left. The size correction (after Kumagai and Oba) uses a static permittivity of 9.3.", "Only the nearest neighbours are listed, so longer bonds may be left out.", "The remaining notes are on the crystal's structure and ground state.", "r²SCAN puts Cu's and Ag's filled d levels too high, so such a compound's gap is typically 0.6 to 1.1 eV too narrow, and can close."], "caution": "Some of these results are doubtful; see the notes after them.", "structure": {"cell": {"a": 5.633, "c": 11.182}, "sites": [["Cu", "2a", 0, 0, 0], ["Zn", "4d", 0, 0.5, 0.25], ["Al", "2b", 0, 0, 0.5], ["Se", "8i", 0.2485, 0.2485, 0.3781]], "relaxed_in": "r²SCAN", "starting_structure": "a calculated one, made by putting other elements into a structure from the Materials Project or the Crystallography Open Database and relaxing it with the learned potential PET-OMat"}, "values": {"host_band_gap_eV": 2.24, "stable_charges": [1, -1], "further_charges_may_be_stable": true, "transition_levels": [{"charges": "+1/-1", "above_valence_band_eV": 2.04, "below_conduction_band_eV": 0.2}], "formation_energy_with_fermi_level_at_valence_band_top_eV": {"+1": -0.44, "0": 1.62, "-1": 3.63}, "formation_energy_with_fermi_level_in_mid_gap_eV": 0.68, "growth_for_these_energies": {"favours_the_defect": "most", "chemical_potentials_from_elements_at_0_K_eV": {"Si": -0.3, "Al": -1.74}, "in_equilibrium_with": ["solid ZnSe from the Materials Project", "solid Cu₄Si from our own calculations", "solid SiSe₂ from the Materials Project", "solid Cu₃SiSe₄ from OQMD"]}, "capture_of_a_carrier": {"charge_before": -1, "captures": "hole", "zero_phonon_line_eV": 2.0, "relaxation_energy_eV": 0.93, "mean_phonon_energy_meV": null, "huang_rhys_factor": null, "classical_barrier_to_nonradiative_capture_eV": null, "emission_peak_if_radiative_eV": 1.07, "emission_width_at_300_K_eV": 0.52}}, "ground_state": {"method": "r²SCAN", "program": "our DFT code", "energy_above_hull_meV_per_atom": 0, "magnetic_order": "none"}, "notes_on_the_results": {"notes": ["Aligned by the mean electrostatic potential, HSE06's valence-band top lies 0.62 eV below r²SCAN's, and its conduction-band bottom 0.15 eV above r²SCAN's, whose gap is 1.47 eV with the supercell's settings. Unless it is said below, a deep level stays put while those edges move, so its depth changes by that edge's shift.", "The level (+1/−1) takes more than one electron at once, but there the charge 0 lies 0.03 eV higher, so near that a negative U isn't shown.", "At a charge of +1, it has 4 Se at 2.32 Å, where Al had 4 Se at 2.40 Å. At a charge of −1, it has 3 Se at 2.42 to 2.48 Å, 1 Cu at 2.62 Å and 2 Zn at 2.94 Å, where Al had 4 Se at 2.40 Å (of which 1 Se is now 3.84 Å away), and lies 1.6 Å off the site.", "At a charge of −1 the defect can capture a hole from the valence-band top, which frees 2.00 eV. The atoms then rearrange, by 9.0 amu^½ Å in mass-weighted distance, and give 0.93 eV to phonons, so the emission peaks at 1.07 eV. Of that relaxation, 0.07 eV is the correction for the cell's size, mostly for the ions' polarisation beyond it. The motion and its forces are only those within the cell. An atom moves by 1.5 Å or more, so that distance is too long if a like site lies nearer. By the forces that set off that motion, the phonons' mean energy is 14 meV, and so the Huang–Rhys factor is 69. That makes the band 0.26 eV wide at half its height in the cold, and 0.52 eV at 300 K. The two states' parabolas cross 0.31 eV up, which is the classical barrier to capture without light. Any error in HSE06's gap passes into these energies. This capture is at the level (0/−1), 2.00 eV above the valence-band top and 0.24 eV below the conduction-band bottom. That isn't among the levels above, since the state at a charge of 0 misses being stable by 0.03 eV where it comes nearest. In that state, with one unpaired electron and 70% of the atoms' spin on one Si and three Se, it has 4 Se at 2.45 Å, where Al had 4 Se at 2.40 Å. One pair of parabolas doesn't describe so long a move, so the phonons' energy, the Huang–Rhys factor and the barrier can't be trusted. In our tests in GaN, this method's emission peaks were 0.15 to 0.9 eV too low.", "These further numbers aren't settled. At a charge of 0 the search for a trapped electron found one that is bound by 0.36 eV, but only 23% of it lies on its leading atom. The distortion that traps the electron costs 0.53 eV, so that its light would peak at 1.35 eV.", "With the Fermi level less than 0.44 eV above the valence-band top its energy is below zero, so it would form until it had pushed the Fermi level back."]}, "run_times": {"this_property": ["Our DFT code, r²SCAN single point (8 atoms, 75 k-points): 11 s on 4 vCPUs (AMD EPYC).", "Our DFT code, HSE06 single point (8 atoms, 75 k-points): 30 s on 16 vCPUs (AMD EPYC).", "Our DFT code, r²SCAN single point with band energies (8 atoms, 5×5×5 k-mesh, bands at 4 k-points): 12 s on 4 vCPUs (AMD EPYC).", "Our DFT code, r²SCAN DFPT Γ-point phonons, permittivity and Born charges with their ground state (8 atoms, 147 k-points, further k-points of its own for the field's response): 46 s on 16 vCPUs (AMD EPYC).", "pydefect, finite-size charge corrections, 13 runs: 2 to 3 s each on 4 vCPUs (AMD EPYC), summing to 32 s.", "Its runs, timed or not, include those on the perfect crystal, and any on an element, but not those behind its hull of competing phases."]}}